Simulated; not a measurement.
{"series": "dissociative adsorption, as the face changes (reaction: B₂H₆(g) → BH₃* + BH₃(g); crystal: Si; cover of the other sites: H)", "what_changes": "the face", "about": "These values are gathered from the members' own records, and the series may have further members that aren't given here. A pair of members is compared in the methods that have both. The methods disagree on it if two put it in opposite orders, each by more than any stated margin, and it's otherwise too close to tell if one is within that margin. Signs are counted likewise. A percentage is null where the mean size is within the margin. Agreement between methods doesn't show that they're right.", "quantities": [{"quantity": "the largest rise on the whole way from the reactants to the products, any desorption included, in eV", "methods_and_checks": [{"for": ["(001)-2×1 in a cell of four dimers, at the two atoms of one dimer (bare Si and bare Si)", "(110), at two bonded surface atoms (bare Si and bare Si)"], "about": "Plane-wave PAW DFT on slabs in the DFT code, with no zero-point terms. A learned potential proposed the structures, r²SCAN+rVV10 converged them, and any other method is a single point on those. This sort of step missed our check against measurements. Against 3 measured activation energies of hydrides' and HCl's sticking on Si(001) and Ge(001), with zero-point terms added and the lowest of our mechanisms for each, r²SCAN+rVV10 was off by 0.33 eV on average (98% of their mean size), and too low in each. On the same structures the error was 0.26 eV (77%) in HSE06-D3(BJ), 0.21 eV (62%) in rev-vdW-DF2, 0.19 eV (57%) in RPBE. An apparent activation energy of sticking is only a rough measure of the saddle's energy from the gas. RPBE has no dispersion term, so can put a state that dispersion binds, as it does a large adsorbed molecule, far too high. The methods' agreement is therefore also counted without it. A value “on a cluster” is a hybrid's on the slab, corrected to the named method on a cluster that is cut from it, and so isn't independent of that hybrid's."}, {"for": ["(001)-2×1 with rebonded SB steps, at two neighbouring rebonded atoms at a step's foot (bare Si and bare Si)", "(001)-2×1 with unrebonded SB steps, at two neighbouring atoms of a step's edge (bare Si and bare Si)", "(001)-2×1, at the two atoms of one dimer (bare Si and bare Si)", "(111), at two neighbouring top atoms (bare Si and bare Si)"], "about": "Plane-wave PAW DFT on slabs in the DFT code, with no zero-point terms. A learned potential proposed the structures, r²SCAN+rVV10 converged them, and any other method is a single point on those. This sort of step missed our check against measurements. Against 3 measured activation energies of hydrides' and HCl's sticking on Si(001) and Ge(001), with zero-point terms added and the lowest of our mechanisms for each, r²SCAN+rVV10 was off by 0.33 eV on average (98% of their mean size), and too low in each. On the same structures the error was 0.26 eV (77%) in HSE06-D3(BJ), 0.21 eV (62%) in rev-vdW-DF2, 0.19 eV (57%) in RPBE. An apparent activation energy of sticking is only a rough measure of the saddle's energy from the gas. RPBE has no dispersion term, so can put a state that dispersion binds, as it does a large adsorbed molecule, far too high. The methods' agreement is therefore also counted without it."}], "members": [{"member": "(001)-2×1 in a cell of four dimers, at the two atoms of one dimer (bare Si and bare Si)", "r²SCAN+rVV10": 0.57, "CCSD(T) on a cluster": 0.4, "HSE06-D3(BJ)": 0.62, "rev-vdW-DF2": 0.54, "RPBE": 0.3, "ωB97M-V on a cluster": 0.44}, {"member": "(001)-2×1 with rebonded SB steps, at two neighbouring rebonded atoms at a step's foot (bare Si and bare Si)", "note": "No path was found."}, {"member": "(001)-2×1 with unrebonded SB steps, at two neighbouring atoms of a step's edge (bare Si and bare Si)", "note": "No saddle was found. Its own record lists a doubt.", "r²SCAN+rVV10": 1.29, "HSE06-D3(BJ)": 1.33, "rev-vdW-DF2": 1.04, "RPBE": 1.12}, {"member": "(001)-2×1, at the two atoms of one dimer (bare Si and bare Si)", "note": "Its own record says why its value may be off, so it's left out here."}, {"member": "(110), at two bonded surface atoms (bare Si and bare Si)", "r²SCAN+rVV10": 0.59, "CCSD(T) on a cluster": 0.45, "HSE06-D3(BJ)": 0.68, "rev-vdW-DF2": 0.66, "RPBE": 0.56, "ωB97M-V on a cluster": 0.53}, {"member": "(111), at two neighbouring top atoms (bare Si and bare Si)", "note": "Its own record lists a doubt.", "r²SCAN+rVV10": 1.15, "HSE06-D3(BJ)": 1.25, "rev-vdW-DF2": 0.93, "RPBE": 0.85}], "agreement": {"margin": 0.03, "all methods but CCSD(T) on a cluster and RPBE and ωB97M-V on a cluster": {"on_each_member's_sign": {"agree": 4, "disagree": 0}, "on_each_pair's_order": {"agree": 5, "disagree": 0, "too_close_to_tell": 1}}, "all methods": {"on_each_member's_sign": {"agree": 4, "disagree": 0}, "on_each_pair's_order": {"agree": 5, "disagree": 0, "too_close_to_tell": 1}}, "HSE06-D3(BJ) against r²SCAN+rVV10": {"on_each_member's_sign": {"agree": 4, "disagree": 0}, "on_each_pair's_order": {"agree": 5, "disagree": 0, "too_close_to_tell": 1}, "mean_difference": 0.07, "mean_absolute_difference_as_percent_of_the_mean_size": 7.8, "mean_absolute_difference_in_changes_between_members_as_percent_of_their_mean_size": 8.1}, "rev-vdW-DF2 against r²SCAN+rVV10": {"on_each_member's_sign": {"agree": 4, "disagree": 0}, "on_each_pair's_order": {"agree": 5, "disagree": 0, "too_close_to_tell": 1}, "mean_difference": -0.107, "mean_absolute_difference_as_percent_of_the_mean_size": 15.8, "mean_absolute_difference_in_changes_between_members_as_percent_of_their_mean_size": 42.3}, "RPBE against r²SCAN+rVV10": {"on_each_member's_sign": {"agree": 4, "disagree": 0}, "on_each_pair's_order": {"agree": 5, "disagree": 0, "too_close_to_tell": 1}, "mean_difference": -0.192, "mean_absolute_difference_as_percent_of_the_mean_size": 21.4, "mean_absolute_difference_in_changes_between_members_as_percent_of_their_mean_size": 33.5}, "CCSD(T) on a cluster against r²SCAN+rVV10": {"on_each_member's_sign": {"agree": 2, "disagree": 0}, "on_each_pair's_order": {"agree": 0, "disagree": 0, "too_close_to_tell": 1}, "mean_difference": -0.155, "mean_absolute_difference_as_percent_of_the_mean_size": 26.7, "mean_absolute_difference_in_changes_between_members_as_percent_of_their_mean_size": null}, "ωB97M-V on a cluster against r²SCAN+rVV10": {"on_each_member's_sign": {"agree": 2, "disagree": 0}, "on_each_pair's_order": {"agree": 0, "disagree": 0, "too_close_to_tell": 1}, "mean_difference": -0.095, "mean_absolute_difference_as_percent_of_the_mean_size": 16.4, "mean_absolute_difference_in_changes_between_members_as_percent_of_their_mean_size": null}}}, {"quantity": "the adsorption energy, in eV", "methods_and_checks": [{"for": ["(001)-2×1 in a cell of four dimers, at the two atoms of one dimer (bare Si and bare Si)", "(110), at two bonded surface atoms (bare Si and bare Si)"], "about": "Plane-wave PAW DFT on slabs in the DFT code, with no zero-point terms. A learned potential proposed the structures, r²SCAN+rVV10 converged them, and any other method is a single point on those. This sort of step missed our check against measurements. Against 3 measured activation energies of hydrides' and HCl's sticking on Si(001) and Ge(001), with zero-point terms added and the lowest of our mechanisms for each, r²SCAN+rVV10 was off by 0.33 eV on average (98% of their mean size), and too low in each. On the same structures the error was 0.26 eV (77%) in HSE06-D3(BJ), 0.21 eV (62%) in rev-vdW-DF2, 0.19 eV (57%) in RPBE. An apparent activation energy of sticking is only a rough measure of the saddle's energy from the gas. RPBE has no dispersion term, so can put a state that dispersion binds, as it does a large adsorbed molecule, far too high. The methods' agreement is therefore also counted without it. A value “on a cluster” is a hybrid's on the slab, corrected to the named method on a cluster that is cut from it, and so isn't independent of that hybrid's."}, {"for": ["(001)-2×1 with rebonded SB steps, at two neighbouring rebonded atoms at a step's foot (bare Si and bare Si)", "(001)-2×1 with unrebonded SB steps, at two neighbouring atoms of a step's edge (bare Si and bare Si)", "(001)-2×1, at the two atoms of one dimer (bare Si and bare Si)", "(111), at two neighbouring top atoms (bare Si and bare Si)"], "about": "Plane-wave PAW DFT on slabs in the DFT code, with no zero-point terms. A learned potential proposed the structures, r²SCAN+rVV10 converged them, and any other method is a single point on those. This sort of step missed our check against measurements. Against 3 measured activation energies of hydrides' and HCl's sticking on Si(001) and Ge(001), with zero-point terms added and the lowest of our mechanisms for each, r²SCAN+rVV10 was off by 0.33 eV on average (98% of their mean size), and too low in each. On the same structures the error was 0.26 eV (77%) in HSE06-D3(BJ), 0.21 eV (62%) in rev-vdW-DF2, 0.19 eV (57%) in RPBE. An apparent activation energy of sticking is only a rough measure of the saddle's energy from the gas. RPBE has no dispersion term, so can put a state that dispersion binds, as it does a large adsorbed molecule, far too high. The methods' agreement is therefore also counted without it."}], "members": [{"member": "(001)-2×1 in a cell of four dimers, at the two atoms of one dimer (bare Si and bare Si)", "r²SCAN+rVV10": -0.28, "CCSD(T) on a cluster": -0.2, "HSE06-D3(BJ)": -0.36, "rev-vdW-DF2": -0.28, "RPBE": 0.1, "ωB97M-V on a cluster": -0.31}, {"member": "(001)-2×1 with rebonded SB steps, at two neighbouring rebonded atoms at a step's foot (bare Si and bare Si)", "note": "Its own record lists a doubt.", "r²SCAN+rVV10": -0.22, "HSE06-D3(BJ)": -0.29, "rev-vdW-DF2": -0.26, "RPBE": 0.1}, {"member": "(001)-2×1 with unrebonded SB steps, at two neighbouring atoms of a step's edge (bare Si and bare Si)", "note": "Its own record lists a doubt.", "r²SCAN+rVV10": -0.22, "HSE06-D3(BJ)": -0.29, "rev-vdW-DF2": -0.23, "RPBE": 0.16}, {"member": "(001)-2×1, at the two atoms of one dimer (bare Si and bare Si)", "note": "Its own record lists a doubt. Its largest rise ends at a product far above its lowest.", "r²SCAN+rVV10": -0.27, "HSE06-D3(BJ)": -0.38, "rev-vdW-DF2": -0.29, "RPBE": 0.21}, {"member": "(110), at two bonded surface atoms (bare Si and bare Si)", "r²SCAN+rVV10": -0.34, "CCSD(T) on a cluster": -0.28, "HSE06-D3(BJ)": -0.42, "rev-vdW-DF2": -0.33, "RPBE": 0.17, "ωB97M-V on a cluster": -0.36}, {"member": "(111), at two neighbouring top atoms (bare Si and bare Si)", "note": "Its own record lists a doubt.", "r²SCAN+rVV10": -0.27, "HSE06-D3(BJ)": -0.37, "rev-vdW-DF2": -0.35, "RPBE": 0.13}], "agreement": {"margin": 0.03, "all methods but CCSD(T) on a cluster and RPBE and ωB97M-V on a cluster": {"on_each_member's_sign": {"agree": 6, "disagree": 0}, "on_each_pair's_order": {"agree": 8, "disagree": 0, "too_close_to_tell": 7}}, "all methods": {"on_each_member's_sign": {"agree": 0, "disagree": 6}, "on_each_pair's_order": {"agree": 2, "disagree": 5, "too_close_to_tell": 8}}, "HSE06-D3(BJ) against r²SCAN+rVV10": {"on_each_member's_sign": {"agree": 6, "disagree": 0}, "on_each_pair's_order": {"agree": 11, "disagree": 0, "too_close_to_tell": 4}, "mean_difference": -0.085, "mean_absolute_difference_as_percent_of_the_mean_size": 31.9, "mean_absolute_difference_in_changes_between_members_as_percent_of_their_mean_size": 37.2}, "rev-vdW-DF2 against r²SCAN+rVV10": {"on_each_member's_sign": {"agree": 6, "disagree": 0}, "on_each_pair's_order": {"agree": 8, "disagree": 0, "too_close_to_tell": 7}, "mean_difference": -0.0233, "mean_absolute_difference_as_percent_of_the_mean_size": 10.0, "mean_absolute_difference_in_changes_between_members_as_percent_of_their_mean_size": 74.4}, "RPBE against r²SCAN+rVV10": {"on_each_member's_sign": {"agree": 0, "disagree": 6}, "on_each_pair's_order": {"agree": 2, "disagree": 5, "too_close_to_tell": 8}, "mean_difference": 0.412, "mean_absolute_difference_as_percent_of_the_mean_size": 154.4, "mean_absolute_difference_in_changes_between_members_as_percent_of_their_mean_size": 162.8}, "CCSD(T) on a cluster against r²SCAN+rVV10": {"on_each_member's_sign": {"agree": 2, "disagree": 0}, "on_each_pair's_order": {"agree": 1, "disagree": 0}, "mean_difference": 0.07, "mean_absolute_difference_as_percent_of_the_mean_size": 22.6, "mean_absolute_difference_in_changes_between_members_as_percent_of_their_mean_size": 33.3}, "ωB97M-V on a cluster against r²SCAN+rVV10": {"on_each_member's_sign": {"agree": 2, "disagree": 0}, "on_each_pair's_order": {"agree": 1, "disagree": 0}, "mean_difference": -0.025, "mean_absolute_difference_as_percent_of_the_mean_size": 8.1, "mean_absolute_difference_in_changes_between_members_as_percent_of_their_mean_size": 16.7}}}, {"quantity": "the reaction energy, in eV", "methods_and_checks": [{"for": ["(001)-2×1 in a cell of four dimers, at the two atoms of one dimer (bare Si and bare Si)", "(110), at two bonded surface atoms (bare Si and bare Si)"], "about": "Plane-wave PAW DFT on slabs in the DFT code, with no zero-point terms. A learned potential proposed the structures, r²SCAN+rVV10 converged them, and any other method is a single point on those. This sort of step missed our check against measurements. Against 3 measured activation energies of hydrides' and HCl's sticking on Si(001) and Ge(001), with zero-point terms added and the lowest of our mechanisms for each, r²SCAN+rVV10 was off by 0.33 eV on average (98% of their mean size), and too low in each. On the same structures the error was 0.26 eV (77%) in HSE06-D3(BJ), 0.21 eV (62%) in rev-vdW-DF2, 0.19 eV (57%) in RPBE. An apparent activation energy of sticking is only a rough measure of the saddle's energy from the gas. RPBE has no dispersion term, so can put a state that dispersion binds, as it does a large adsorbed molecule, far too high. The methods' agreement is therefore also counted without it. A value “on a cluster” is a hybrid's on the slab, corrected to the named method on a cluster that is cut from it, and so isn't independent of that hybrid's."}, {"for": ["(001)-2×1 with rebonded SB steps, at two neighbouring rebonded atoms at a step's foot (bare Si and bare Si)", "(001)-2×1 with unrebonded SB steps, at two neighbouring atoms of a step's edge (bare Si and bare Si)", "(001)-2×1, at the two atoms of one dimer (bare Si and bare Si)", "(111), at two neighbouring top atoms (bare Si and bare Si)"], "about": "Plane-wave PAW DFT on slabs in the DFT code, with no zero-point terms. A learned potential proposed the structures, r²SCAN+rVV10 converged them, and any other method is a single point on those. This sort of step missed our check against measurements. Against 3 measured activation energies of hydrides' and HCl's sticking on Si(001) and Ge(001), with zero-point terms added and the lowest of our mechanisms for each, r²SCAN+rVV10 was off by 0.33 eV on average (98% of their mean size), and too low in each. On the same structures the error was 0.26 eV (77%) in HSE06-D3(BJ), 0.21 eV (62%) in rev-vdW-DF2, 0.19 eV (57%) in RPBE. An apparent activation energy of sticking is only a rough measure of the saddle's energy from the gas. RPBE has no dispersion term, so can put a state that dispersion binds, as it does a large adsorbed molecule, far too high. The methods' agreement is therefore also counted without it."}], "members": [{"member": "(001)-2×1 in a cell of four dimers, at the two atoms of one dimer (bare Si and bare Si)", "r²SCAN+rVV10": -0.14, "CCSD(T) on a cluster": -0.14, "HSE06-D3(BJ)": -0.09, "rev-vdW-DF2": -0.02, "RPBE": 0.18, "ωB97M-V on a cluster": -0.2}, {"member": "(001)-2×1 with rebonded SB steps, at two neighbouring rebonded atoms at a step's foot (bare Si and bare Si)", "note": "Other bonds changed too, so its value isn't this step's."}, {"member": "(001)-2×1 with unrebonded SB steps, at two neighbouring atoms of a step's edge (bare Si and bare Si)", "note": "Its own record lists a doubt.", "r²SCAN+rVV10": 1.07, "HSE06-D3(BJ)": 1.04, "rev-vdW-DF2": 0.81, "RPBE": 1.12}, {"member": "(001)-2×1, at the two atoms of one dimer (bare Si and bare Si)", "note": "Its own record lists a doubt. Its largest rise ends at a product far above its lowest.", "r²SCAN+rVV10": -0.14, "HSE06-D3(BJ)": -0.09, "rev-vdW-DF2": -0.02, "RPBE": 0.18}, {"member": "(110), at two bonded surface atoms (bare Si and bare Si)", "r²SCAN+rVV10": 0.2, "CCSD(T) on a cluster": 0.18, "HSE06-D3(BJ)": 0.26, "rev-vdW-DF2": 0.33, "RPBE": 0.56, "ωB97M-V on a cluster": 0.18}, {"member": "(111), at two neighbouring top atoms (bare Si and bare Si)", "note": "Its own record lists a doubt.", "r²SCAN+rVV10": 0.88, "HSE06-D3(BJ)": 0.88, "rev-vdW-DF2": 0.58, "RPBE": 0.85}], "agreement": {"margin": 0.03, "all methods but CCSD(T) on a cluster and RPBE and ωB97M-V on a cluster": {"on_each_member's_sign": {"agree": 3, "disagree": 0, "too_close_to_tell": 2}, "on_each_pair's_order": {"agree": 9, "disagree": 0, "too_close_to_tell": 1}}, "all methods": {"on_each_member's_sign": {"agree": 3, "disagree": 2}, "on_each_pair's_order": {"agree": 9, "disagree": 0, "too_close_to_tell": 1}}, "HSE06-D3(BJ) against r²SCAN+rVV10": {"on_each_member's_sign": {"agree": 5, "disagree": 0}, "on_each_pair's_order": {"agree": 9, "disagree": 0, "too_close_to_tell": 1}, "mean_difference": 0.026, "mean_absolute_difference_as_percent_of_the_mean_size": 7.8, "mean_absolute_difference_in_changes_between_members_as_percent_of_their_mean_size": 6.7}, "rev-vdW-DF2 against r²SCAN+rVV10": {"on_each_member's_sign": {"agree": 3, "disagree": 0, "too_close_to_tell": 2}, "on_each_pair's_order": {"agree": 9, "disagree": 0, "too_close_to_tell": 1}, "mean_difference": -0.038, "mean_absolute_difference_as_percent_of_the_mean_size": 38.3, "mean_absolute_difference_in_changes_between_members_as_percent_of_their_mean_size": 36.0}, "RPBE against r²SCAN+rVV10": {"on_each_member's_sign": {"agree": 3, "disagree": 2}, "on_each_pair's_order": {"agree": 9, "disagree": 0, "too_close_to_tell": 1}, "mean_difference": 0.204, "mean_absolute_difference_as_percent_of_the_mean_size": 44.4, "mean_absolute_difference_in_changes_between_members_as_percent_of_their_mean_size": 30.5}, "CCSD(T) on a cluster against r²SCAN+rVV10": {"on_each_member's_sign": {"agree": 2, "disagree": 0}, "on_each_pair's_order": {"agree": 1, "disagree": 0}, "mean_difference": -0.01, "mean_absolute_difference_as_percent_of_the_mean_size": 5.9, "mean_absolute_difference_in_changes_between_members_as_percent_of_their_mean_size": 5.9}, "ωB97M-V on a cluster against r²SCAN+rVV10": {"on_each_member's_sign": {"agree": 2, "disagree": 0}, "on_each_pair's_order": {"agree": 1, "disagree": 0}, "mean_difference": -0.04, "mean_absolute_difference_as_percent_of_the_mean_size": 23.5, "mean_absolute_difference_in_changes_between_members_as_percent_of_their_mean_size": 11.8}}}]}